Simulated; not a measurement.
{"formula": "LiAuS", "space_group": "Fddd", "property": "large polarons", "method": {"name": "r²SCAN, by Fröhlich's model and Feynman's solution of it, from the band masses, the Born charges and the vibrations at Γ", "program": "dft", "known_error": "In our tests on six simple semiconductors and halides, the electrons' coupling lay within 20% of the value that follows from measurements in five (listed by Devreese, arXiv:cond-mat/0004497) and was half of it in CuCl (whose measured phonon we took from memory), and holes, edges of d or f bands and compounds of Pb, Bi or Po weren't tested."}, "notes": ["Spin–orbit coupling is left out. Where an edge is made of the levels of Au, other than s levels, it can change that carrier's mass severalfold, and the other values change with the mass.", "Masses are in electron masses, at the polar phonons' energy from each band edge, and α is the Fröhlich coupling. The model leaves out short-range forces, which can trap a carrier whatever its α.", "Here k is in the reciprocal vectors of the cell that is given.", "The remaining notes are on the crystal's structure and ground state.", "The gap in r²SCAN is typically 20 to 30% too narrow, by our tests.", "With spin–orbit coupling a gap in r²SCAN is usually too narrow, so it needn't be nearer the real one than the gap without."], "caution": "The crystal's structure or ground state is in some doubt; see the notes after the results.", "structure": {"origin_choice": 2, "cell": {"a": 9.052, "b": 8.986, "c": 11.246}, "sites": [["Li", "16g", 0.125, 0.125, 0.4767], ["Au", "16c", 0, 0, 0], ["S", "16f", 0.125, 0.4123, 0.125]], "relaxed_in": "r²SCAN", "starting_structure": "a measured one from the Crystallography Open Database"}, "values": {"electron_frohlich_coupling": 0.553, "electron_polaron_binding_meV": 21, "electron_polaron_mass_m_e": 0.25, "hole_frohlich_coupling": 1.06, "hole_polaron_binding_meV": 41, "hole_polaron_mass_m_e": 0.87, "mean_longitudinal_polar_phonon_meV": 38}, "ground_state": {"method": "r²SCAN", "program": "dft", "energy_above_hull_meV_per_atom": 0, "magnetic_order": "none"}, "notes_on_the_results": {"notes": ["ε∞ is 6.26 and ε₀ is 10.0, and 1/ε∞ − 1/ε₀, as a mean over directions, is 0.0601. The longitudinal polar modes that screen most lie between 27 and 46 meV.", "Electrons, at Γ: the conductivity mass is 0.23, and α uses ⟨√m⟩² = 0.24. Summed over the polar modes, α is 0.55, and with a mean phonon of 38 meV the length √(ħ/2mω) is 20.6 Å. The polaron is bound by 21.2 meV, and its mass is 0.25.", "Holes, at Γ: the conductivity mass is 0.63, and α uses ⟨√m⟩² = 0.89. Summed over the polar modes, α is 1.06, and with a mean phonon of 38 meV the length √(ħ/2mω) is 10.6 Å. The polaron is bound by 40.8 meV, and its mass is 0.87. With the band's anisotropy, the coupling adds to the polaron's mass, to first order, as α = 1.75 would in a round band. By direction and band, the masses run from about 0.16 to 4.5 or more, so one mass stands for them only roughly. Another valley at a point near k = (0, 0.99, 0), 0.07 eV further from the gap, is left out.", "Each band within 0.12 eV of an edge is calculated out to 0.4 Å⁻¹ from it, and interpolated smoothly between the calculated directions. The conductivity mass is from the carriers' mean squared speed in those bands, by Boltzmann's weights. Their kT is set to two fifths of the phonons' energy, so that a parabolic band's current would be carried at that energy.", "For the coupling and the range of masses, a band is taken as a parabola in each direction, which understates α and the polaron's mass where it flattens further out. Where it doesn't reach the phonons' energy, the parabola is fitted where it comes nearest to that, and is rough. In the coupling, a split-off band counts by its Boltzmann factor at 300 K, or is left out if it's over 0.04 eV away and flat in some direction. A polaron's mass is the conductivity mass times the factor that Feynman's whole solution gives for the ellipsoid that best fits its band.", "The remaining notes are on the crystal's structure and ground state.", "Learned potentials relaxed some other structures of this formula and put them higher, and DFT didn't calculate them, so one may still be lower."]}, "run_times": {"this_property": ["r²SCAN DFPT Γ-point phonons, permittivity and Born charges with their ground state (12 atoms, 75 k-points, 6×6×6 k-mesh for the density and further k-points of its own for the field's response): 91 s on 16 vCPUs (AMD EPYC).", "r²SCAN single point with band energies, 4 runs (12 atoms, 36 k-points): from 8 s (bands at 19 k-points) to 12 s (bands at 56 k-points) on 4 vCPUs (AMD EPYC), summing to 40 s.", "r²SCAN single point with band energies, 2 runs (12 atoms, 36 k-points): 15 s (bands at 15 k-points) and 64 s (bands at 169 k-points) on 4 vCPUs (Intel Xeon).", "Together these used 32 vCPU-minutes."]}}